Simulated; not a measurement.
{"formula": "Ca11Re4O24", "space_group": "I4_1", "property": "magnetic moments under pressure", "method": {"name": "r²SCAN, from cells of slightly less and more volume with the shape and atoms relaxed, at 0 K", "program": "dft", "known_error": "In our tests of r²SCAN on three strongly magnetic metals, the net moment's fall with pressure was within 12% of the measured one in two of them, but three times too small in YFe₂, and in 29 crystals whose d ln m/d ln V was 1 or more, another meta-GGA found no magnetic order in half, and typically differed by a factor of two in the rest."}, "notes": ["The values leave out spin–orbit coupling.", "The remaining notes are on the crystal's structure and ground state.", "Without a U, r²SCAN can turn an insulating oxide or halide with moments into a metal.", "The magnetic orders were compared without spin–orbit coupling, which is strong on Re, and can change which is lowest.", "r²SCAN can give a metal moments that are too large, or that the real one lacks, and can choose the wrong order."], "caution": "The crystal's structure or ground state is in some doubt; see the notes after the results.", "structure": {"cell": {"a": 11.023, "c": 16.282}, "sites": [["Ca", "4a", 0, 0, 0], ["Ca", "4a", 0, 0, 0.2098], ["Ca", "4a", 0, 0, 0.5107], ["Ca", "8b", 0.0182, 0.2787, 0.0849], ["Ca", "8b", 0.0186, 0.7816, 0.6743], ["Ca", "8b", 0.1986, 0.2689, 0.5161], ["Ca", "8b", 0.201, 0.7681, 0.2469], ["Re", "8b", 0.0009, 0.2486, 0.8796], ["Re", "8b", 0.0001, 0.2412, 0.3805], ["O", "8b", 0.0122, 0.1945, 0.2665], ["O", "8b", 0.0131, 0.708, 0.4949], ["O", "8b", 0.0841, 0.6707, 0.9636], ["O", "8b", 0.0869, 0.1694, 0.7955], ["O", "8b", 0.1045, 0.3824, 0.8602], ["O", "8b", 0.1042, 0.883, 0.8993], ["O", "8b", 0.1023, 0.6844, 0.8007], ["O", "8b", 0.107, 0.1821, 0.9569], ["O", "8b", 0.1047, 0.6134, 0.347], ["O", "8b", 0.1103, 0.1165, 0.4157], ["O", "8b", 0.133, 0.3444, 0.3706], ["O", "8b", 0.1459, 0.835, 0.3892]], "relaxed_in": "r²SCAN", "starting_structure": "a measured one from the Crystallography Open Database"}, "values": {"log_moment_slope_with_log_volume": 0.12, "hydrostatic_bulk_modulus_GPa": 92.0}, "ground_state": {"method": "r²SCAN", "program": "dft", "energy_above_hull_meV_per_atom": 1, "magnetic_order": "ferromagnetic", "kind_of_order_is_decided_in_this_method": false}, "notes_on_the_results": {"notes": ["With 2% less and more volume (steps of 0.02 in ln V), and the shape and atoms relaxed, in the same magnetic order, the pressure changes by +1.93 and −1.75 GPa, which is a bulk modulus of 92.0 GPa. Each 1% of volume changes a by 0.14% and c by 0.71%.", "The integral of the spin density's size, which is 0.06 μB per atom, changes by −0.25% when squeezed and by +0.24% when stretched, so d ln m/d ln V is 0.12. The net moment doesn't change.", "The remaining notes are on the crystal's structure and ground state.", "The magnetic order is undecided, since the lowest states are too close to rank with confidence.", "The ground state's Fermi level lies about 0.3 eV above a gap of about 2.1 eV, with 4 electrons between them for every 78 atoms."]}, "run_times": {"this_property": ["r²SCAN relaxation in a fixed cell, 5 runs (78 atoms, 5×5×5 k-mesh, spin-polarised): from 7.3 min (3 steps) to 18 min (6 steps) on 16 vCPUs (Intel Xeon), summing to 52 min."]}}